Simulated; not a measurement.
{"material": "A free film of polar orthorhombic (Pca2₁) ZrO2 with (001) faces, 12 layers of cations thick, at its crystal's own lattice, with 1 × (OH⁻ added on the polarisation's positive face and H⁺ added on its negative one) in the cell", "series": ["A free film of polar orthorhombic (Pca2₁) ZrO2 with (001) faces, at its crystal's own lattice, with 1 × (OH⁻ added on the polarisation's positive face and H⁺ added on its negative one) in the cell. What changes is the thickness.", "A free film of polar orthorhombic (Pca2₁) ZrO2 with (001) faces, 12 layers of cations thick, at its crystal's own lattice. What changes is what cancels the polarisation's bound charge.", "A free film of a compound in the phase polar orthorhombic (Pca2₁) with (001) faces, 12 layers of cations thick, at its crystal's own lattice, with 1 × (OH⁻ added on the polarisation's positive face and H⁺ added on its negative one) in the cell. What changes is the compound."], "method": "Plane-wave PAW DFT in VASP 6.6.1, with static nuclei and a 600 eV cutoff, on a neutral periodic film of Zr24O49H2 with 14 Å of vacuum and a dipole correction. It was cut from the crystal's r²SCAN+rVV10 structure (indexed on a cell of 5.273, 5.062 and 5.085 Å at 90.0°, 90.0° and 90.0°), with a face of 5.062 × 5.273 Å at 90.0°. Energies are on a 2×2 k-mesh that is shifted off Γ. Levels are on a 2×2 one with Γ, which can miss a band's edge, and so are HSE06's energies, as differences from r²SCAN+rVV10's. One-shot HSE06 is HSE06's energy and levels on r²SCAN+rVV10's orbitals, without self-consistency. There is no vibrational energy, substrate or electrode. The learned potential PET-MAD, with an electrostatic term of ours, relaxed 792 arrangements of a face on 1 cut of the crystal, with the inside held, and then 39 whole films. It also relaxed 1 start made from the forms that like films take at another thickness or strain, in a smaller cell or in a like compound. With steps from PET-MAD, r²SCAN+rVV10 relaxed 3 structures, and this is the lowest that keeps the phase. The others ended +0.02 and +0.12 eV from it. No larger cell was searched, and no other phase unless this film or a like one fell into it. Every atom was free, with no symmetry. The other functionals' values are single points on that structure and on its crystal's. By our own marks, a film keeps its phase if at most a twentieth of its middle layers' bonds break, as few are new, and as vectors they lie within 0.35 Å of the crystal's on average. A bond that moves by over 1.2 Å counts as broken.", "known_errors": ["We have no measured energy for this sort of ending.", "The crystals' ionisation energies in HSE06, one-shot or self-consistent, against 9 from photoemission on oxides and GaN: 7% off on average (our mark is 10%), and 3 are too large in size; the changes between them are 71% off (mark 50%), and 24 of 27 go the right way. This missed our marks.", "A search with twice the effort, from another seed, found a lower form, by over 0.02 J/m², in 3 of 34 films with an ending or moved ions that keep their phase. The largest gain was 0.09 J/m², or 8% of their mean surface energy.", "The records give the forms so found, but a film with no such start may have missed as much.", "With hydrogen on the faces, the levels depend on which of several nearly tied arrangements is lowest. In 33 of our first 94 watered films with several forms, those within 0.1 eV of each other differed by over 0.5 eV in the vacuum's step, and by up to 1.9 eV, or 30% of an ionisation energy.", "In PBEsol, Quantum ESPRESSO's energies for each area differ from VASP's by 1.1% on average, in 82 of our bare films.", "On average over the 319 of our bare ZrO2 films that had both, one-shot HSE06 differs from self-consistent HSE06 by 0.2% in the energy for each area, +0.05 eV (+0.6%) in the ionisation energy and +0.12 eV (+2.4%) in the gap."], "doubts": ["Some of these results are doubtful; see the notes after them."], "thickness_at_the_crystal's_density_nm": 3.05, "r²SCAN+rVV10_phase": "Of the 70 bonds that its middle has as cut, it has broken 0, and it has made 0 new. As vectors they lie 0.03 Å from the crystal's. The coordination there is 6.8. So it keeps its phase.", "energies": {"about": "The film's energy over that of its crystal and the gases, for the area of its two faces, so it's their mean. The cell takes up 1 H2O, as free molecules at 0 K.", "surface_energy_J_per_m2": {"r²SCAN+rVV10": 1.42, "r²SCAN": 1.238, "PBEsol": 1.156, "LDA": 1.264, "one-shot HSE06": 1.192, "spread_as_percent_of_the_main_value": 19}, "the_compound's_usual_phase": "monoclinic (P2₁/c)", "the_film's_energy_over_that_phase's_crystal_and_the_gases_meV_per_cation": {"r²SCAN+rVV10": 231.9, "r²SCAN": 221.8, "PBEsol": 212.8, "LDA": 215.6, "one-shot HSE06": 227.8}, "its_own_crystal's_part_of_that_meV_per_cation": {"r²SCAN+rVV10": 34.8, "r²SCAN": 50.0, "PBEsol": 52.3, "LDA": 40.1, "one-shot HSE06": 62.4}, "energy_of_the_change_from_the_bare_film_eV": {"for": "each pair of charges", "r²SCAN+rVV10": -1.664, "r²SCAN": -1.047, "PBEsol": -1.16, "LDA": -2.175, "one-shot HSE06": -0.546, "methods_agree_on_the_sign": "yes"}}, "r²SCAN+rVV10_stress": {"about": "The film's stress beyond its crystal's, as the mean of its two faces. It's positive where a face would shrink, and x is along the cell's first axis.", "surface_stress_N_per_m": {"xx": 2.37, "yy": -0.06, "xy": 2.35}}, "r²SCAN+rVV10_polarisation": {"the_crystal's_bound_charge_by_formal_charges": "0.91 e on each face of the cell (55 μC/cm²), positive on the bottom", "opposite_charge_of_the_moved_ions_e": 1, "cations'_mean_shift_against_the_anions_along_x_y_and_the_normal_A": {"in_the_crystal": [0.0, 0.0, -0.289], "in_the_film's_middle": [0.001, 0.0, -0.314]}, "about_that_shift": "The film's is the crystal's, plus the mean change in each middle cation's offset from the centre of the 8 anions that are its nearest in the unstrained crystal.", "that_shift_in_the_middle_along_the_crystal's_as_percent_of_it": 108}, "levels_eV": {"the_top's_vacuum_over_the_bottom's": {"r²SCAN+rVV10": -0.34, "r²SCAN": -0.35, "PBEsol": -0.31, "LDA": -0.3}, "about_the_edges": "Against the vacuum beside each face. The film's own edges are its last filled and first empty levels, wherever in the film they lie. The crystal's edges are those of the bulk, placed by the mean potential at the middle layers' cations, so they leave out surface states and confinement.", "the_film's_own_edges": {"r²SCAN+rVV10": {"top": {"ionisation_energy": 6.44, "electron_affinity": 2.42}, "bottom": {"ionisation_energy": 6.81, "electron_affinity": 2.78}, "gap": 4.02}, "one-shot HSE06": {"top": {"ionisation_energy": 7.22, "electron_affinity": 2.01}, "bottom": {"ionisation_energy": 7.59, "electron_affinity": 2.38}, "gap": 5.21}}, "the_crystal's_edges": {"r²SCAN+rVV10": {"top": {"ionisation_energy": 6.54, "electron_affinity": 2.16}, "bottom": {"ionisation_energy": 6.9, "electron_affinity": 2.52}, "gap": 4.38}, "one-shot HSE06": {"top": {"ionisation_energy": 7.28, "electron_affinity": 1.68}, "bottom": {"ionisation_energy": 7.65, "electron_affinity": 2.04}, "gap": 5.61}}}, "r²SCAN+rVV10_structure": {"about": "Coordinations are Hoppe's effective ones, with their weighted bond lengths. An anion's charge is Bader's, with its hydrogens'. A face's anions are those down to 1.2 Å under its outer layer of cations.", "space_group_within_0.05_A": "P1", "its_cut_leaves_two_like_faces": false, "the_crystal": {"coordination": 6.8, "bond_A": 2.148, "bader_charge_e": 2.68, "anions": ["4 O on 3 cations at 2.12 Å, -1.33 e", "4 O on 4 cations at 2.19 Å, -1.35 e"]}, "layers_of_cations_from_the_top": {"coordination": [5.7, 6.6, 6.8, 6.8, 6.8, 6.8, 6.8, 6.8, 6.8, 6.8, 6.8, 5.5], "bond_A": [2.11, 2.148, 2.149, 2.149, 2.149, 2.149, 2.149, 2.149, 2.149, 2.149, 2.152, 2.094], "bader_charge_e": [2.63, 2.68, 2.68, 2.68, 2.68, 2.68, 2.68, 2.68, 2.68, 2.68, 2.68, 2.64]}, "spacings_between_them_A": [2.51, 2.556, 2.538, 2.542, 2.54, 2.54, 2.54, 2.539, 2.531, 2.527, 2.442], "their_changes_from_the_crystal's_percent": [-1.3, 0.5, -0.2, 0.0, -0.1, -0.1, -0.1, -0.1, -0.5, -0.6, -3.9], "each_face's_anions_and_any_foreign_ones_inside": {"top": ["1 O on 2 cations at 2.01 Å, -1.24 e", "2 O on 3 cations at 2.18 Å, -1.35 e", "1 OH on 2 cations at 2.19 Å, -0.68 e"], "bottom": ["2 O on 2 cations at 2.00 Å, -1.29 e", "1 O on 4 cations at 2.22 Å, -1.37 e", "1 OH on 2 cations at 2.25 Å, -0.71 e"]}, "cell_A": [[5.062, 0.0, 0.0], [0.0, 5.273, 0.0], [0.0, 0.0, 45.1]], "fractional_positions": {"H": "0.5628 0.4018 0.8451; 0.2834 0.3972 0.1549", "O": "0.4795 0.2846 0.8316; 0.5121 0.7747 0.8281; 0.9277 0.3693 0.7896; 0.0573 0.8656 0.7889; 0.4531 0.2346 0.7747; 0.5332 0.7391 0.7725; 0.0734 0.6306 0.7315; 0.9242 0.1299 0.7313; 0.4604 0.2670 0.7186; 0.5381 0.7674 0.7177; 0.0733 0.8696 0.6752; 0.9276 0.3701 0.6751; 0.4601 0.2342 0.6619; 0.5399 0.7342 0.6616; 0.9271 0.1302 0.6187; 0.0735 0.6306 0.6186; 0.4607 0.2661 0.6056; 0.5400 0.7661 0.6054; 0.9273 0.3696 0.5624; 0.0735 0.8694 0.5623; 0.4607 0.2337 0.5492; 0.5402 0.7338 0.5491; 0.9273 0.1302 0.5060; 0.0737 0.6301 0.5060; 0.4606 0.2659 0.4929; 0.5402 0.7659 0.4928; 0.9269 0.3697 0.4498; 0.0736 0.8693 0.4497; 0.4603 0.2335 0.4365; 0.5401 0.7337 0.4365; 0.9260 0.1291 0.3936; 0.0742 0.6291 0.3935; 0.4601 0.2655 0.3802; 0.5403 0.7650 0.3801; 0.0768 0.8721 0.3377; 0.9252 0.3708 0.3375; 0.4599 0.2342 0.3241; 0.5422 0.7350 0.3235; 0.0831 0.6227 0.2828; 0.9206 0.1235 0.2817; 0.4577 0.2620 0.2683; 0.5429 0.7623 0.2663; 0.9012 0.3935 0.2288; 0.0830 0.8798 0.2287; 0.4362 0.2410 0.2133; 0.5275 0.7390 0.2072; 0.8752 0.1029 0.1812; 0.0649 0.6330 0.1710; 0.4243 0.2701 0.1570", "Zr": "0.7010 0.0161 0.8025; 0.2893 0.5410 0.8013; 0.7432 0.4643 0.7470; 0.2627 0.9707 0.7456; 0.2707 0.5311 0.6897; 0.7307 0.0306 0.6895; 0.7339 0.4687 0.6334; 0.2676 0.9686 0.6333; 0.7329 0.0311 0.5770; 0.2684 0.5310 0.5770; 0.7330 0.4686 0.5207; 0.2679 0.9686 0.5206; 0.2680 0.5309 0.4643; 0.7329 0.0310 0.4643; 0.7330 0.4683 0.4080; 0.2677 0.9681 0.4080; 0.7330 0.0310 0.3518; 0.2686 0.5314 0.3516; 0.7344 0.4655 0.2956; 0.2665 0.9682 0.2956; 0.2659 0.5317 0.2403; 0.7252 0.0353 0.2388; 0.2325 0.9726 0.1856; 0.7390 0.4503 0.1852"}}, "notes_on_the_results": {"doubts": ["The bare film leaves this phase, so the energy of the change from it includes that, and is only rough. "]}, "run_times": ["a crystal's r²SCAN+rVV10 relaxation in VASP, with steps from PET-MAD, 2 runs (12 atoms): 274 to 1,361 s each on 16 vCPUs (AMD EPYC).", "a search of the faces with the learned potential PET-MAD, 5 runs (72 to 75 atoms): 227 to 960 s each on 16 vCPUs (AMD EPYC, Intel Xeon).", "a film's r²SCAN+rVV10 relaxation in VASP, with steps from PET-MAD, 28 runs (72 to 75 atoms): 1,025 to 8,043 s each on 32 vCPUs (AMD EPYC, Intel Xeon).", "relaxations with the learned potential PET-MAD, 3 runs (72 to 75 atoms): 34 to 149 s each on 8 vCPUs (AMD EPYC).", "a film's single points in VASP, in r²SCAN+rVV10, r²SCAN, PBEsol and the LDA, with Bader's charges by critic2, 2 runs (72 to 75 atoms): 1,120 to 1,840 s each on 32 vCPUs (AMD EPYC, Intel Xeon).", "a film's one-shot HSE06 single point in VASP, after one in r²SCAN+rVV10, 2 runs (72 to 75 atoms): 1,452 to 1,513 s each on 16 vCPUs (AMD EPYC).", "a crystal's single points in VASP, in r²SCAN+rVV10, r²SCAN, PBEsol and the LDA, with Bader's charges by critic2 (12 atoms): 222 s on 8 vCPUs (AMD EPYC).", "a crystal's one-shot HSE06 single point in VASP, after one in r²SCAN+rVV10, 3 runs (12 atoms): 152 to 197 s each on 8 vCPUs (AMD EPYC).", "a crystal's single points in VASP, in r²SCAN+rVV10, r²SCAN, PBEsol and the LDA, with Bader's charges by critic2, 2 runs (12 atoms): 179 to 240 s each on 16 vCPUs (AMD EPYC).", "a film's relaxation in VASP, with steps from PET-MAD, with no result: 6,847 s on 32 vCPUs (AMD EPYC).", "a film's relaxation in VASP, with steps from PET-MAD, with no result as it stopped with an error: 8,448 s on 32 vCPUs (AMD EPYC).", "a molecule's r²SCAN+rVV10 relaxation in VASP, and its single points in the other functionals (3 atoms): 457 s on 16 vCPUs (AMD EPYC)."]}